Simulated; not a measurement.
{"formula": "CuICl", "space_group": "P-1", "property": "relaxed structure and formation energy", "method": {"name": "r²SCAN+rVV10", "program": "dft", "known_error": "On layered crystals in our tests, it missed measured formation enthalpies by 0.08 eV per atom and volumes by 1.9% on average. Its competing phases and elements may have used any of our builds. Put on one zero, their energies agreed within 0.13 meV per atom in nine of ten, but about one magnetic run in fifty ended in another state."}, "notes": ["DFT took every step of the relaxation. No distortion of lower symmetry was looked for, except any that an order of spins or orbitals brings, so the crystal may be unstable against one.", "The values with spin–orbit coupling rest on a further run, with no atom moved and the spins started along c. All the others leave it out.", "The hull is built from a list of measured and predicted phases of these elements, in the same method. Most of those were relaxed by a learned potential and then loosely by DFT, which in a few left the potential's cell as it was.", "In our tests the cohesive energies of 22 transition metals missed by 0.4 eV per atom on average, and a compound carries its elements' errors in proportion.", "The formation energy is relative to fcc Cu, solid I₂ and Cl₂ molecules.", "Our list of phases has no other structure of this formula, so none was compared.", "r²SCAN binds monovalent Cu in halides too weakly against divalent Cu and the metal, by 0.3 to 0.5 eV for each Cu atom in our tests against measurement. So it makes the real CuCl, CuBr and CuI unstable, and halides with less Cu too stable.", "Its gap is called direct or indirect in the zone of the magnetic cell, which is twice as large as the crystal's primitive cell and folds its bands.", "Without a U, the gap in r²SCAN+rVV10 of a compound with moments on an open d shell can be several times too narrow.", "With spin–orbit coupling a gap in r²SCAN+rVV10 is usually too narrow, so it needn't be nearer the real one than the gap without.", "r²SCAN+rVV10 can choose the wrong magnetic order, or give one to a crystal that really has none."], "caution": "Some of these results are doubtful; see the notes after them.", "structure": {"cell": {"a": 4.114, "b": 6.321, "c": 7.613, "alpha": 56.02, "beta": 76.59, "gamma": 81.85}, "sites": [["Cu", "2i", 0.225, 0.2579, 0.0041], ["I", "2i", 0.4122, 0.1089, 0.7407], ["Cl", "2i", 0.1069, 0.4206, 0.2158]], "relaxed_in": "r²SCAN+rVV10", "before_relaxation": {"source": "a calculated one from the Alexandria database", "space_group": "P-1", "cell": {"a": 4.526, "b": 6.746, "c": 6.87, "alpha": 67.88, "beta": 73.27, "gamma": 75.59}, "sites": [["Cu", "2i", 0.2371, 0.2671, 0.0017], ["I", "2i", 0.4513, 0.0378, 0.7437], ["Cl", "2i", 0.062, 0.4787, 0.2231]]}}, "values": {"formation_energy_eV_per_atom": -0.473, "energy_above_hull_meV_per_atom": 14, "cohesive_energy_eV_per_atom": 2.77, "band_gap_eV": 0.61, "gap_is_direct": false, "least_direct_gap_eV": 0.67, "density_g_per_cm3": 4.7, "volume_Å3_per_atom": 26.62, "magnetic_order": "antiferromagnetic", "kind_of_order_is_decided_in_this_method": true, "net_moment_μB_per_formula_unit": 0.0, "formation_energy_with_spin_orbit_eV_per_atom": -0.47, "band_gap_with_spin_orbit_eV": 0.47, "dimensions_of_bonding": 2, "is_polar": false, "nearest_neighbours_Å": {"Cu–Cl": 2.29, "Cu–I": 2.59}, "neighbours": {"Cu": "3 Cl (1 at 2.29, 1 at 2.30 and 1 at 3.18 Å, the nearest two 87° apart) and 3 I (2 at 2.59 and 1 at 3.22 Å) [CuCl₃I₃ octahedron, uneven bonds, angles 85 to 96°]", "I": "3 Cu (2 at 2.59 and 1 at 3.22 Å, the nearest two 92° apart)", "Cl": "3 Cu (1 at 2.29, 1 at 2.30 and 1 at 3.18 Å, the nearest two 93° apart)"}, "shortest_distances_of_other_pairs_Å": {"Cu–Cu": 3.32}, "lowest_mixture_of_other_formulas": [{"formula": "CuCl2", "space_group": "C2/m", "share_of_atoms": 0.5, "formation_energy_eV_per_atom": -0.804, "structure_is_from": "the Materials Project"}, {"formula": "Cu3I4", "space_group": "P-43m", "share_of_atoms": 0.389, "formation_energy_eV_per_atom": -0.217, "structure_is_from": "OQMD"}, {"formula": "I2", "share_of_atoms": 0.111}], "energy_above_that_mixture_meV_per_atom": 14}, "notes_on_the_results": {"notes": ["The crystal's relaxation moved far from the starting structure.", "Through its 3 I and 3 Cl, Cu shares edges with 6 Cu.", "The strongest bonds, judged by their lengths, form layers, and the shortest contact between those is I–Cl at 3.78 Å.", "Started from a learned potential's guess instead, DFT relaxes the crystal into another form, which isn't clearly lower.", "A non-collinear magnetic order, of which none was calculated, is likely to be lower."]}, "run_times": {"relaxation_and_ground_state": ["The learned potential PET-MAD, first guess at the structure, which DFT may not use (6 atoms): 11 s on 4 vCPUs (Intel Xeon).", "r²SCAN+rVV10 single point, 12 runs (6 atoms): from 14 s (96 k-points, light settings) to 31 s (96 k-points, spin-polarised, light settings) on 4 vCPUs (Intel Xeon), summing to 4.5 min.", "r²SCAN+rVV10 single point, 57 runs (spin-polarised): from 4 s (6 atoms, 112 k-points, light settings) to 30 s (12 atoms, 80 k-points, light settings) on 16 vCPUs, summing to 8.6 min.", "r²SCAN+rVV10 relaxation, 19 runs (spin-polarised): from 9 s (6 atoms, 270 k-points, 2 steps) to 2.7 min (6 atoms, 288 k-points, 10 steps) on 16 vCPUs, summing to 13 min.", "r²SCAN+rVV10 relaxation, 2 runs (12 atoms, 64 k-points, spin-polarised, 15 steps): 19 to 21 min each on 16 vCPUs (Intel Xeon).", "r²SCAN+rVV10 relaxation, 2 runs (12 atoms, spin-polarised, 2 steps): 2.0 min (135 k-points) and 3.4 min (144 k-points) on 32 vCPUs (Intel Xeon).", "r²SCAN+rVV10 single point, 2 runs (12 atoms, 144 k-points, spin-polarised): 68 to 70 s each on 16 vCPUs (AMD EPYC).", "r²SCAN+rVV10 single point with band energies, 4 runs (12 atoms, spin-polarised): from 13 s (162 k-points, bands at 45 k-points) to 36 s (162 k-points, bands at 244 k-points) on 16 vCPUs, summing to 96 s.", "r²SCAN+rVV10+SOC single point with band energies, 2 runs (12 atoms, 48 k-points): 73 s (bands at 17 k-points) and 76 s (with a search for the band edges over many further k-points) on 16 vCPUs (Intel Xeon).", "Together these used 21 vCPU-hours."]}}